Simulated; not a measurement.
{"formula": "La4Ag3Sb8", "space_group": "I-42m", "property": "relaxed structure and formation energy", "method": {"name": "r²SCAN+rVV10", "program": "dft"}, "notes": ["A learned potential took the relaxation's first steps, and DFT finished it. No distortion of lower symmetry was looked for, except any that an order of spins or orbitals brings, so the crystal may be unstable against one.", "The values with spin–orbit coupling rest on a further run, with no atom moved. All the others leave it out.", "The hull is built from a list of measured and predicted phases of these elements, in the same method. Most of those were relaxed by a learned potential and then loosely by DFT, which in a few left the potential's cell as it was.", "In our tests the cohesive energies of 22 transition metals missed by 0.4 eV per atom on average, and a compound carries its elements' errors in proportion.", "The states at the Fermi level are averaged over about 0.1 eV.", "A label such as Ag1 counts that element's sites, in the structure's order.", "The formation energy is relative to double hcp La, fcc Ag and rhombohedral Sb.", "Our list of phases has no other structure of this formula, so none was compared."], "values": {"formation_energy_eV_per_atom": -0.855, "energy_above_hull_meV_per_atom": 41, "cohesive_energy_eV_per_atom": 4.11, "band_gap_eV": 0.0, "states_at_fermi_level_per_eV_per_atom": 0.38, "unenhanced_sommerfeld_coefficient_mJ_per_K2_per_mol_of_atoms": 0.89, "density_g_per_cm3": 7.41, "volume_Å3_per_atom": 27.67, "magnetic_order": "none", "formation_energy_with_spin_orbit_eV_per_atom": -0.861, "band_gap_with_spin_orbit_eV": 0.0, "states_at_fermi_level_with_spin_orbit_per_eV_per_atom": 0.35, "dimensions_of_bonding": 3, "is_polar": false, "nearest_neighbours_Å": {"Ag–Sb": 2.8, "Sb–Sb": 3.14, "La–Sb": 3.27}, "neighbours": {"La": "8 Sb at 3.27 to 3.42 Å and 3 Ag (1 at 3.46 and 2 at 3.48 Å)", "Ag1": "4 Sb at 2.83 Å, 4 Ag at 3.14 Å and 4 La at 3.46 Å", "Ag2": "4 Sb at 2.80 Å, 2 Ag at 3.14 Å and 4 La at 3.48 Å", "Sb1": "4 Sb at 3.14 Å and 4 La at 3.42 Å", "Sb2": "4 Sb at 3.14 Å and 4 La (2 at 3.41 and 2 at 3.42 Å)", "Sb3": "3 Ag (2 at 2.80 and 1 at 2.83 Å) and 4 La (2 at 3.27 and 2 at 3.30 Å)"}, "lowest_mixture_of_other_formulas": [{"formula": "LaAgSb2", "space_group": "P4/nmm", "share_of_atoms": 0.8, "formation_energy_eV_per_atom": -0.86, "structure_is_from": "the Materials Project"}, {"formula": "LaSb2", "space_group": "Cmce", "share_of_atoms": 0.2, "formation_energy_eV_per_atom": -1.043, "structure_is_from": "the Materials Project"}], "energy_above_that_mixture_meV_per_atom": 41}, "structure": {"cell": {"a": 6.272, "c": 21.104}, "sites": [["La", "8i", 0.2477, 0.2477, 0.1269], ["Ag", "2a", 0, 0, 0], ["Ag", "4c", 0, 0.5, 0], ["Sb", "4d", 0, 0.5, 0.25], ["Sb", "4e", 0, 0, 0.2504], ["Sb", "8i", 0.2446, 0.2446, 0.4193]], "relaxed_in": "r²SCAN+rVV10", "before_relaxation": {"source": "a calculated one, made by putting other elements into a structure from the Materials Project or the Crystallography Open Database and relaxing it with the learned potential PET-OMat", "space_group": "I-42m", "cell": {"a": 6.294, "c": 21.326}, "sites": [["La", "8i", 0.2464, 0.2464, 0.1274], ["Ag", "2a", 0, 0, 0], ["Ag", "4c", 0, 0.5, 0], ["Sb", "4d", 0, 0.5, 0.25], ["Sb", "4e", 0, 0, 0.2505], ["Sb", "8i", 0.2445, 0.2445, 0.417]]}}, "notes_on_the_results": {"notes": ["No lower state came from starting with parallel spins."], "on_the_method": {"known_error": "On compounds with a large volume per atom in our tests, it missed measured formation enthalpies by 0.06 eV per atom and volumes by 1.7% on average. Its competing phases and elements may have used any of our builds. Put on one zero, their energies agreed within 0.13 meV per atom in nine of ten, but about one magnetic run in fifty ended in another state."}}, "run_times": {"relaxation_and_ground_state": ["The learned potential PET-MAD, first guess at the structure, which DFT may not use (15 atoms): 16 s on 4 vCPUs (AMD EPYC).", "r²SCAN+rVV10 single point, 2 runs (15 atoms): 22 s (100 k-points, light settings) and 36 s (32 k-points, spin-polarised) on 4 vCPUs (AMD EPYC).", "r²SCAN+rVV10 single point, 3 runs (15 atoms): from 9 s (100 k-points, spin-polarised, light settings) to 14 s (243 k-points) on 16 vCPUs (AMD EPYC), summing to 35 s.", "r²SCAN+rVV10 relaxation (15 atoms, 100 k-points, 5 steps): 17 s on 16 vCPUs (AMD EPYC).", "r²SCAN+rVV10 single point with band energies (15 atoms, 147 k-points, bands at 60 k-points): 24 s on 16 vCPUs (AMD EPYC).", "r²SCAN+rVV10 single point with density of states (15 atoms, 75 k-points, 600-point k-mesh for the density of states): 19 s on 16 vCPUs (AMD EPYC).", "r²SCAN+rVV10+SOC single point with density of states (15 atoms, 75 k-points, 600-point k-mesh for the density of states): 63 s on 16 vCPUs (AMD EPYC).", "Together these used 47 vCPU-minutes."]}}